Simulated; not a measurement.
{"formula": "Zr4NbAu3", "space_group": "P4/mmm", "property": "Bader charges", "method": {"name": "r²SCAN, with Bader's analysis of the density", "program": "our DFT code", "known_error": "In our tests on over 100 crystals, our DFT code's and VASP's mean charges of an element differed by 0.01 e in the median, and by about 0.3 e at most, in perchlorates, where our DFT code's match a calculation with all the electrons."}, "notes": ["Sites are numbered by element in the order of the structure's list, and are given only where an element's atoms differ by 0.05 e or more.", "A Bader charge is not an oxidation state: in a salt it's usually smaller, and in an alloy it also counts how the atoms share the space.", "Our own script averages the atoms' charges, and gives any maximum of the density on a bond between two like atoms of a non-metal or metalloid to those atoms.", "Electrons between the atoms, as in an electride, count as an atom's unless the density has a maximum there.", "The values leave out spin–orbit coupling.", "The remaining notes are on the crystal's structure and ground state.", "r²SCAN can give a metal moments that are too large, or that the real one lacks, and can choose the wrong order."], "caution": "The crystal's structure or ground state is in some doubt; see the notes after the results.", "values": {"mean_charges_e": {"Zr": 1.32, "Nb": -0.66, "Au": -1.55}, "charges_of_unlike_sites_e": {"Zr1": 1.1, "Zr2": 1.55}, "mean_basin_volumes_Å3": {"Zr": 15.5, "Nb": 21.9, "Au": 25.4}}, "structure": {"cell": {"a": 3.364, "c": 14.156}, "sites": [["Zr", "2g", 0, 0, 0.1209], ["Zr", "2g", 0, 0, 0.3735], ["Nb", "1c", 0.5, 0.5, 0], ["Au", "1d", 0.5, 0.5, 0.5], ["Au", "2h", 0.5, 0.5, 0.2433]], "relaxed_in": "r²SCAN", "starting_structure": "a calculated one from the Alexandria database"}, "ground_state": {"method": "r²SCAN", "program": "our DFT code", "energy_above_hull_meV_per_atom": 77, "magnetic_order": "antiferromagnetic", "kind_of_order_is_decided_in_this_method": false}, "notes_on_the_results": {"notes": ["The remaining notes are on the crystal's structure and ground state.", "The magnetic order is undecided, since the lowest states are too close to rank with confidence."]}, "run_times": {"this_property": ["Our DFT code, r²SCAN single point with Bader charges (8 atoms, 576 k-points, spin-polarised): 2.4 min on 4 vCPUs (AMD EPYC)."]}}